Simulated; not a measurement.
{"formula": "BaZn2Ga2", "space_group": "I4/mmm", "property": "orbital make-up of the electronic states", "method": {"name": "r²SCAN, with Löwdin's projections of the states", "program": "our DFT code", "known_error": "In our tests on 61 crystals, our DFT code and VASP agreed within 0.05 eV on a centre and 1 point on a share nine times in ten, but another choice of orbitals often changes a share by 10 to 60% of itself, and typically moves a centre by 0.1 eV, or by 0.3 for an early metal's d and 0.7 for a metal's p."}, "notes": ["Our DFT code projects the states on free atoms' orbitals, made orthogonal by Löwdin's method, and our own script averages over energy, so counts and shares are approximate.", "A shell's centre is the mean energy of the middle 80% of its filled states, over all its element's atoms, and its marks are the means around their 10% and 90% points. Its count includes its share of the bonds, so a formally empty shell has one too.", "In our tests against measurement (in arXiv:1505.05245 and arXiv:2007.11150), r²SCAN put the d states of Zn and Cd 1.6 to 3.2 eV too high.", "Energies are from the Fermi level, and states are counted down to −17 eV. A shell may have gaps between its marks, so its centre is a mean and needn't be a level. Weight in a distant band can pull a mark far out, and the centre too.", "Densities of states are of both spins, and are converged to about 5%, except beside narrow peaks and in dips. Those at the Fermi level are averaged over about 0.1 eV, so beside a steep edge they take in its tail.", "The rest of the states lies in shells that aren't named, such as most elements' outer s, or in no orbital, as between the atoms. Most metals' empty p shells aren't projected on, so their neighbours' counts and shares take in part of that weight.", "The empty d shell of Ba is projected on for the shares, and not for the counts.", "The d shell of Ba is wide enough to take in part of the neighbours' states, so its weight at the Fermi level can be too high.", "These states are calculated without spin–orbit coupling, which would split Ba 5p.", "The remaining notes are on the crystal's structure and ground state.", "Another structure of this formula, one from OQMD in space group I4/mmm too but with its atoms arranged differently, lies 33 meV per atom below the crystal."], "values": {"filled_shells": {"Ba 5p": {"electrons_per_atom": 6.0, "centre_eV": -13.3, "lower_mark_eV": -13.5, "upper_mark_eV": -12.4}, "Zn 3d": {"electrons_per_atom": 10.0, "centre_eV": -7.3, "lower_mark_eV": -7.6, "upper_mark_eV": -7.0}, "Ga 4s": {"electrons_per_atom": 1.5, "centre_eV": -5.75, "lower_mark_eV": -8.6, "upper_mark_eV": -2.0}, "Ga 4p": {"electrons_per_atom": 2.8, "centre_eV": -2.49, "lower_mark_eV": -7.6, "upper_mark_eV": -0.4}}, "states_at_the_fermi_level_per_eV_per_atom": 0.42, "mean_states_per_eV_per_atom_in_ranges_from_the_fermi_level": {"−1.5 to 0 eV": 0.52, "−0.3 to 0 eV": 0.47, "0 to 0.3 eV": 0.39, "0 to 1.5 eV": 0.3}, "shares_at_the_fermi_level_percent": {"Ga 4p": 46, "Ba 5d": 31, "Ga 4s": 5, "Zn 3d": 1, "the rest": 17}, "states_at_the_fermi_level_per_eV_per_atom_of_its_element": {"Ba 5d": 0.66, "Zn 3d": 0.013, "Ga 4s": 0.053, "Ga 4p": 0.49}}, "structure": {"cell": {"a": 4.455, "c": 11.089}, "sites": [["Ba", "2a", 0, 0, 0], ["Zn", "4e", 0, 0, 0.3785], ["Ga", "4d", 0, 0.5, 0.25]], "relaxed_in": "r²SCAN", "starting_structure": "a calculated one from the Open Quantum Materials Database"}, "ground_state": {"method": "r²SCAN", "program": "our DFT code", "energy_above_hull_meV_per_atom": 54, "magnetic_order": "none"}, "notes_on_the_results": {"notes": ["Within 1.5 eV of the Fermi level the density of states, per eV and atom and averaged over about 0.1 eV, is highest (0.64) at −1.15 eV. It stays above half of that from −1.73 to +0.78 eV, which reaches beyond those 1.5 eV. Within 1.5 eV of the Fermi level it is lowest (0.20) at +1.30 eV."]}, "run_times": {"this_property": ["Our DFT code, r²SCAN single point with density of states, 2 runs (5 atoms, 9×9×9 k-mesh, 16×16×16 k-mesh for the density of states): 37 s each on 4 vCPUs (AMD EPYC).", "Of these, the runs added for the analysis of the shells (methods run: r²SCAN) used 2.5 vCPU-minutes.", "Of these, the runs added for the analysis of the Fermi level (methods run: r²SCAN) used 2.5 vCPU-minutes.", "A calculation may also rest on runs that weren't added for it."]}}